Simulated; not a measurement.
{"material": "amorphous Si₀.₇Ti₀.₃O₂ on SiGe₃", "family": "amorphous insulators on silicon, germanium and other cubic channels", "design": {"channel": "SiGe3", "host": "Si", "guest": "Ti", "share": 0.3, "nitrogen": 0}, "what": "one periodic stack of amorphous Si₀.₇Ti₀.₃O₂ and SiGe₃(001), with two interfaces", "formula": "Ti13Ge64O104Si55", "method": "A stack is periodic, with two abrupt interfaces on SiGe₃(001), and has no native oxide, interlayer, hydrogen or fixed charge. The insulator has just enough extra anions to take the electrons of the faces' cut bonds. The channel is an unstrained, ordered cell of eight atoms, and not a random alloy. The insulator was melted and quenched between the faces by the learned potential PET-MAD, with every mass set to 25 u, under restraints that keep the channel whole, its back bonds free of anions, the anions apart and the film unpolarised. Then r²SCAN relaxed it for up to about eight steps at one k-point, with the channel's inner planes held, and lined up the two sides by the potentials at their atoms. The insulator's edges are medians over 6 cells of the glass alone, which PET-MAD quenched and r²SCAN relaxed. They are from PBE0 with 1/ε∞ of exact exchange, in one snapshot of PET-MAD's zero-point and 300 K vibrations. The channel's edges are HSE06's at r²SCAN's lattice, with the valence edge raised as spin–orbit coupling raises r²SCAN's. The code is our DFT code, but for the channel's lattice and spin–orbit shift and the glass's ε∞, which are VASP's.", "check_against_measurements": {"summary": "This method failed its check, against internal photoemission from one group on 12 channels and photoemission from seven groups on silicon. Between channels, a change in the insulator's conduction edge over the channel's valence edge was 0.68 eV off (root mean square), where 0.5 was allowed and predicting no change gives 0.70. A change of insulator was 0.69 eV off for electrons, against 0.64, and 0.87 for holes, against 0.92. Without silica, both were about twice as far off as predicting no change. Against internal photoemission, the conduction edges of insulators other than silica lay 0.5 eV too low on silicon, on average, and 0.5 eV too high on germanium. Barriers for holes were 0.7 eV too high on average, and Al₂O₃'s and HfO₂'s on silicon 0.9 to 2.3 eV too high. Nine of the alloy channels weren't compared, SiGe among them. The channel's gap, which the barrier for electrons subtracts, is unchecked, as are the density, the permittivity and the bonds.", "properties": {}}, "caveats": ["The potential feels no long-range field, and it sets where the ions near the interface end up, and so the interface's dipole. Melting eight pairs again in r²SCAN moved their mean barriers by up to 0.7 eV, and the standard errors leave that out.", "A stack has a gap if r²SCAN gives it over 0.3 eV at its one k-point. The others are averaged in, and the mean is unsound if they are the majority.", "By our own rule, a cell is partly crystallised if its cations' strongest Bragg peak is over half a perfect crystal's. Glassy ones have 0.15 to 0.4 of it, and some lie between.", "The hybrid's gaps of these glasses can miss those of real films by about 2 eV either way. Silica's is 9.9 eV against a measured 8.9 (Afanas'ev and Stesmans, 2000)."], "this_stack": {"electron_barrier_ev": 1.605, "hole_barrier_ev": 4.79, "r2scan_gap_at_one_k_point_ev": 0.413}, "mean_of_all_stacks": {"electron_barrier_ev": 1.945, "hole_barrier_ev": 4.45, "percent_with_a_gap": 100.0}, "partly_crystallised": false, "strongest_bragg_peak_of_the_cations": 0.201, "mean_atom_of_the_channel_faces": {"bonds_to_insulator_anions": 2.062, "bonds_to_insulator_cations": 0.0, "bonds_along_the_face": 0.0, "share_with_under_four_bonds": 0.0}, "largest_force_left_ev_angstrom": 0.105, "quench_ps": 13.8, "structure_from_learned_potential": {"lattice_angstrom": [[11.229, 0.0, 0.0], [0.0, 11.229, 0.0], [0.0, 0.0, 33.934]], "sites_fractional": [["Ge", 0.0372, 0.0207, 0.4101], ["Ge", 0.2428, 0.2459, 0.4081], ["Ge", 0.9976, 0.4899, 0.4161], ["Ge", 0.2806, 0.7691, 0.4101], ["Ge", 0.4875, 0.9746, 0.4061], ["Ge", 0.7874, 0.2777, 0.4133], ["Ge", 0.5266, 0.5124, 0.4113], ["Ge", 0.7218, 0.7378, 0.4193], ["Ge", 0.3796, 0.1252, 0.3696], ["Ge", 0.381, 0.6193, 0.3709], ["Ge", 0.8772, 0.1205, 0.373], ["Ge", 0.875, 0.6306, 0.3777], ["Si", 0.1306, 0.387, 0.3704], ["Si", 0.1378, 0.876, 0.3701], ["Si", 0.6422, 0.3798, 0.3713], ["Si", 0.6317, 0.8685, 0.3695], ["Si", 0.2527, 0.0023, 0.3297], ["Si", 0.252, 0.5038, 0.3304], ["Si", 0.7506, 0.9996, 0.3318], ["Si", 0.7569, 0.5071, 0.3318], ["Ge", 0.0029, 0.2532, 0.332], ["Ge", 0.0013, 0.7524, 0.3335], ["Ge", 0.5089, 0.256, 0.332], ["Ge", 0.5029, 0.7487, 0.33], ["Ge", 0.1264, 0.1236, 0.2895], ["Ge", 0.3736, 0.3764, 0.2895], ["Ge", 0.1264, 0.6236, 0.2895], ["Ge", 0.3736, 0.8764, 0.2895], ["Ge", 0.6264, 0.1236, 0.2895], ["Ge", 0.8736, 0.3764, 0.2895], ["Ge", 0.6264, 0.6236, 0.2895], ["Ge", 0.8736, 0.8764, 0.2895], ["Ge", 0.0014, 0.9986, 0.2473], ["Ge", 0.2486, 0.2514, 0.2473], ["Ge", 0.0014, 0.4986, 0.2473], ["Ge", 0.2486, 0.7514, 0.2473], ["Ge", 0.5014, 0.9986, 0.2473], ["Ge", 0.7486, 0.2514, 0.2473], ["Ge", 0.5014, 0.4986, 0.2473], ["Ge", 0.7486, 0.7514, 0.2473], ["Ge", 0.3736, 0.1236, 0.2059], ["Ge", 0.3736, 0.6236, 0.2059], ["Ge", 0.8736, 0.1236, 0.2059], ["Ge", 0.8736, 0.6236, 0.2059], ["Si", 0.1264, 0.3764, 0.2059], ["Si", 0.1264, 0.8764, 0.2059], ["Si", 0.6264, 0.3764, 0.2059], ["Si", 0.6264, 0.8764, 0.2059], ["Si", 0.2486, 0.9986, 0.1655], ["Si", 0.2486, 0.4986, 0.1655], ["Si", 0.7486, 0.9986, 0.1655], ["Si", 0.7486, 0.4986, 0.1655], ["Ge", 0.0014, 0.2514, 0.1654], ["Ge", 0.0014, 0.7514, 0.1654], ["Ge", 0.5014, 0.2514, 0.1654], ["Ge", 0.5014, 0.7514, 0.1654], ["Ge", 0.1264, 0.1236, 0.1241], ["Ge", 0.3736, 0.3764, 0.1241], ["Ge", 0.1264, 0.6236, 0.1241], ["Ge", 0.3736, 0.8764, 0.1241], ["Ge", 0.6264, 0.1236, 0.1241], ["Ge", 0.8736, 0.3764, 0.1241], ["Ge", 0.6264, 0.6236, 0.1241], ["Ge", 0.8736, 0.8764, 0.1241], ["Ge", 0.0018, 0.9937, 0.0811], ["Ge", 0.2501, 0.2526, 0.082], ["Ge", 0.0015, 0.4984, 0.0775], ["Ge", 0.2473, 0.755, 0.083], ["Ge", 0.5083, 0.9912, 0.0819], ["Ge", 0.7471, 0.255, 0.082], ["Ge", 0.5047, 0.493, 0.0832], ["Ge", 0.7582, 0.7498, 0.079], ["Ge", 0.3797, 0.1207, 0.0455], ["Ge", 0.3771, 0.6256, 0.0472], ["Ge", 0.8674, 0.1192, 0.0429], ["Ge", 0.8774, 0.626, 0.0316], ["Si", 0.1375, 0.3775, 0.0371], ["Si", 0.1334, 0.8766, 0.0391], ["Si", 0.6367, 0.3883, 0.04], ["Si", 0.64, 0.8796, 0.038], ["Si", 0.2442, 0.0214, 0.0044], ["Si", 0.2541, 0.5257, 0.0026], ["Si", 0.7256, 0.0352, 0.9967], ["Si", 0.7328, 0.5336, 0.9871], ["Ge", 0.0256, 0.216, 0.005], ["Ge", 0.0452, 0.7358, 0.9916], ["Ge", 0.5155, 0.2367, 0.0059], ["Ge", 0.5234, 0.725, 0.0069], ["O", 0.837, 0.1025, 0.7275], ["O", 0.0318, 0.2424, 0.8091], ["O", 0.7142, 0.9834, 0.6601], ["O", 0.2273, 0.8419, 0.6077], ["Si", 0.8147, 0.9859, 0.758], ["Si", 0.1194, 0.6635, 0.4802], ["O", 0.8768, 0.1656, 0.5357], ["O", 0.0192, 0.2508, 0.7034], ["O", 0.8518, 0.3504, 0.7457], ["O", 0.1667, 0.6525, 0.5253], ["O", 0.5927, 0.1921, 0.7209], ["Ti", 0.8431, 0.4994, 0.5383], ["O", 0.3452, 0.1349, 0.9041], ["Si", 0.7284, 0.7292, 0.509], ["O", 0.9007, 0.7475, 0.8043], ["O", 0.2816, 0.2764, 0.4568], ["Si", 0.8882, 0.782, 0.8502], ["O", 0.9239, 0.9458, 0.5237], ["O", 0.4695, 0.7819, 0.9617], ["Si", 0.0782, 0.3791, 0.8182], ["O", 0.9464, 0.0901, 0.8811], ["O", 0.2064, 0.4288, 0.8011], ["O", 0.6166, 0.1256, 0.9873], ["O", 0.647, 0.0335, 0.8874], ["O", 0.3411, 0.5073, 0.9636], ["O", 0.1161, 0.1551, 0.4104], ["Si", 0.1243, 0.4149, 0.9086], ["O", 0.5937, 0.2618, 0.8849], ["Si", 0.3976, 0.6165, 0.6929], ["Si", 0.8443, 0.3665, 0.6404], ["Si", 0.8159, 0.7233, 0.7665], ["Si", 0.3144, 0.3849, 0.6537], ["O", 0.8815, 0.5883, 0.5825], ["O", 0.8024, 0.7775, 0.5472], ["O", 0.3653, 0.2491, 0.6603], ["Ti", 0.5328, 0.3792, 0.8561], ["O", 0.0794, 0.3778, 0.8657], ["O", 0.2913, 0.4039, 0.6072], ["Ti", 0.3307, 0.4876, 0.7688], ["O", 0.4906, 0.8304, 0.7635], ["Si", 0.4261, 0.1526, 0.6294], ["Si", 0.6438, 0.9038, 0.8665], ["O", 0.2337, 0.703, 0.4538], ["O", 0.8011, 0.256, 0.6747], ["O", 0.425, 0.7608, 0.5825], ["O", 0.7782, 0.396, 0.9735], ["O", 0.8551, 0.6575, 0.8708], ["O", 0.1466, 0.1215, 0.9937], ["O", 0.7783, 0.8748, 0.8539], ["O", 0.3667, 0.3889, 0.5337], ["O", 0.1868, 0.9504, 0.8968], ["O", 0.0504, 0.4685, 0.7313], ["O", 0.9057, 0.3029, 0.6049], ["Si", 0.3473, 0.2675, 0.9243], ["Ti", 0.9877, 0.2693, 0.5569], ["O", 0.594, 0.7369, 0.528], ["Si", 0.032, 0.9046, 0.4969], ["Ti", 0.6712, 0.1343, 0.6765], ["Si", 0.4706, 0.7766, 0.9149], ["O", 0.3976, 0.396, 0.8968], ["O", 0.9997, 0.9773, 0.9395], ["O", 0.6132, 0.629, 0.4313], ["Si", 0.9032, 0.0836, 0.93], ["Si", 0.0563, 0.3895, 0.6915], ["Si", 0.8816, 0.238, 0.7166], ["O", 0.3719, 0.7331, 0.6665], ["Si", 0.0668, 0.8825, 0.9119], ["O", 0.7089, 0.4262, 0.5561], ["O", 0.4736, 0.4406, 0.4535], ["O", 0.5993, 0.5914, 0.9923], ["O", 0.5218, 0.6432, 0.717], ["O", 0.8955, 0.3788, 0.4315], ["Si", 0.5424, 0.9519, 0.7837], ["Ti", 0.631, 0.1232, 0.4828], ["O", 0.0393, 0.9951, 0.4605], ["O", 0.4613, 0.072, 0.7775], ["O", 0.0178, 0.7692, 0.4789], ["O", 0.7576, 0.5938, 0.9427], ["O", 0.2978, 0.5835, 0.7278], ["O", 0.0826, 0.7687, 0.941], ["Ti", 0.9242, 0.1352, 0.8309], ["O", 0.3876, 0.3467, 0.7488], ["Si", 0.5661, 0.7397, 0.5753], ["Si", 0.6992, 0.1656, 0.8805], ["O", 0.9636, 0.2038, 0.9541], ["O", 0.7834, 0.5983, 0.5001], ["Ti", 0.1652, 0.782, 0.5602], ["O", 0.6013, 0.7913, 0.8941], ["Si", 0.5346, 0.6899, 0.7623], ["O", 0.0624, 0.5452, 0.4598], ["O", 0.5063, 0.2143, 0.4979], ["O", 0.4529, 0.5916, 0.7875], ["Ti", 0.4055, 0.3319, 0.4857], ["Ti", 0.7519, 0.5567, 0.8914], ["Si", 0.3429, 0.53, 0.9166], ["O", 0.5358, 0.3132, 0.8075], ["O", 0.674, 0.9909, 0.7679], ["O", 0.3977, 0.0126, 0.6345], ["O", 0.3071, 0.9826, 0.9632], ["O", 0.6165, 0.8535, 0.6015], ["O", 0.6748, 0.6989, 0.776], ["O", 0.4034, 0.2055, 0.5857], ["O", 0.6998, 0.0262, 0.5189], ["O", 0.4027, 0.4911, 0.6689], ["O", 0.1445, 0.6116, 0.9927], ["Si", 0.3105, 0.995, 0.9157], ["Ti", 0.4945, 0.2278, 0.7621], ["O", 0.0034, 0.8391, 0.8711], ["O", 0.971, 0.4658, 0.8024], ["Ti", 0.872, 0.3456, 0.9343], ["O", 0.2101, 0.3112, 0.928], ["O", 0.5693, 0.0308, 0.4454], ["O", 0.8605, 0.598, 0.7472], ["O", 0.7218, 0.4379, 0.6333], ["Si", 0.8834, 0.7317, 0.5841], ["O", 0.6134, 0.5119, 0.8633], ["O", 0.7991, 0.0057, 0.5885], ["O", 0.2068, 0.5329, 0.9019], ["O", 0.5154, 0.404, 0.5958], ["O", 0.5552, 0.9166, 0.8297], ["O", 0.0132, 0.4315, 0.9377], ["O", 0.1868, 0.3962, 0.6748], ["O", 0.7982, 0.01, 0.9565], ["O", 0.8304, 0.7976, 0.6233], ["O", 0.9622, 0.4084, 0.5258], ["O", 0.4296, 0.2707, 0.9622], ["Si", 0.8264, 0.0356, 0.5421], ["O", 0.9024, 0.0157, 0.7946], ["O", 0.4151, 0.6454, 0.9018], ["O", 0.7694, 0.1834, 0.8388], ["O", 0.5712, 0.1686, 0.6392], ["O", 0.1521, 0.8997, 0.5243], ["O", 0.8199, 0.4117, 0.8892], ["Si", 0.6397, 0.473, 0.5949], ["Si", 0.9284, 0.474, 0.7569], ["Ti", 0.3707, 0.8464, 0.6262], ["O", 0.1257, 0.2226, 0.5602], ["O", 0.3843, 0.8752, 0.4279], ["O", 0.7398, 0.8017, 0.4671], ["O", 0.945, 0.4385, 0.6654], ["O", 0.7311, 0.2227, 0.4575], ["O", 0.6152, 0.6163, 0.5946], ["Si", 0.3924, 0.3496, 0.5782], ["O", 0.4045, 0.8968, 0.8993], ["Si", 0.74, 0.911, 0.6187], ["O", 0.0197, 0.7724, 0.579], ["O", 0.8342, 0.8493, 0.7417], ["O", 0.791, 0.1926, 0.9169]]}, "structure_after_r2scan": {"lattice_angstrom": [[11.229, 0.0, 0.0], [0.0, 11.229, 0.0], [0.0, 0.0, 33.934]], "sites_fractional": [["Ge", 0.0259, 0.0222, 0.408], ["Ge", 0.2286, 0.2323, 0.4084], ["Ge", 0.9858, 0.4812, 0.415], ["Ge", 0.267, 0.7681, 0.4083], ["Ge", 0.473, 0.9732, 0.4071], ["Ge", 0.7777, 0.2719, 0.412], ["Ge", 0.5154, 0.514, 0.4114], ["Ge", 0.7153, 0.7383, 0.4187], ["Ge", 0.3701, 0.1224, 0.3691], ["Ge", 0.3716, 0.6185, 0.3707], ["Ge", 0.8739, 0.1241, 0.3707], ["Ge", 0.8692, 0.6287, 0.3781], ["Si", 0.1236, 0.3799, 0.3713], ["Si", 0.1296, 0.8788, 0.369], ["Si", 0.6323, 0.3783, 0.3726], ["Si", 0.6261, 0.8745, 0.3715], ["Si", 0.249, 0.9994, 0.3285], ["Si", 0.2471, 0.4979, 0.3304], ["Si", 0.7483, 0.9985, 0.3312], ["Si", 0.7517, 0.5035, 0.3322], ["Ge", 0.0013, 0.252, 0.3304], ["Ge", 0.9976, 0.7496, 0.3328], ["Ge", 0.5041, 0.2528, 0.3318], ["Ge", 0.5012, 0.7484, 0.3308], ["Ge", 0.1264, 0.1236, 0.2895], ["Ge", 0.3736, 0.3764, 0.2895], ["Ge", 0.1264, 0.6236, 0.2895], ["Ge", 0.3736, 0.8764, 0.2895], ["Ge", 0.6264, 0.1236, 0.2895], ["Ge", 0.8736, 0.3764, 0.2895], ["Ge", 0.6264, 0.6236, 0.2895], ["Ge", 0.8736, 0.8764, 0.2895], ["Ge", 0.0014, 0.9986, 0.2473], ["Ge", 0.2486, 0.2514, 0.2473], ["Ge", 0.0014, 0.4986, 0.2473], ["Ge", 0.2486, 0.7514, 0.2473], ["Ge", 0.5014, 0.9986, 0.2473], ["Ge", 0.7486, 0.2514, 0.2473], ["Ge", 0.5014, 0.4986, 0.2473], ["Ge", 0.7486, 0.7514, 0.2473], ["Ge", 0.3736, 0.1236, 0.2059], ["Ge", 0.3736, 0.6236, 0.2059], ["Ge", 0.8736, 0.1236, 0.2059], ["Ge", 0.8736, 0.6236, 0.2059], ["Si", 0.1264, 0.3764, 0.2059], ["Si", 0.1264, 0.8764, 0.2059], ["Si", 0.6264, 0.3764, 0.2059], ["Si", 0.6264, 0.8764, 0.2059], ["Si", 0.2486, 0.9986, 0.1655], ["Si", 0.2486, 0.4986, 0.1655], ["Si", 0.7486, 0.9986, 0.1655], ["Si", 0.7486, 0.4986, 0.1655], ["Ge", 0.0014, 0.2514, 0.1654], ["Ge", 0.0014, 0.7514, 0.1654], ["Ge", 0.5014, 0.2514, 0.1654], ["Ge", 0.5014, 0.7514, 0.1654], ["Ge", 0.1264, 0.1236, 0.1241], ["Ge", 0.3736, 0.3764, 0.1241], ["Ge", 0.1264, 0.6236, 0.1241], ["Ge", 0.3736, 0.8764, 0.1241], ["Ge", 0.6264, 0.1236, 0.1241], ["Ge", 0.8736, 0.3764, 0.1241], ["Ge", 0.6264, 0.6236, 0.1241], ["Ge", 0.8736, 0.8764, 0.1241], ["Ge", 0.9988, 0.9949, 0.0815], ["Ge", 0.2486, 0.2512, 0.0822], ["Ge", 0.0016, 0.4996, 0.0779], ["Ge", 0.2447, 0.7546, 0.0834], ["Ge", 0.5056, 0.9953, 0.0837], ["Ge", 0.7446, 0.2568, 0.0813], ["Ge", 0.5012, 0.4961, 0.0836], ["Ge", 0.7585, 0.7489, 0.0783], ["Ge", 0.3704, 0.1126, 0.0452], ["Ge", 0.3722, 0.6245, 0.0468], ["Ge", 0.8648, 0.1204, 0.0422], ["Ge", 0.872, 0.6154, 0.0305], ["Si", 0.1349, 0.3759, 0.0374], ["Si", 0.1246, 0.872, 0.0392], ["Si", 0.6183, 0.3811, 0.0387], ["Si", 0.6345, 0.8863, 0.0405], ["Si", 0.2321, 0.0151, 0.0044], ["Si", 0.2501, 0.5216, 0.0025], ["Si", 0.7195, 0.0349, 0.9985], ["Si", 0.7096, 0.512, 0.9929], ["Ge", 0.0222, 0.216, 0.0048], ["Ge", 0.038, 0.7259, 0.9933], ["Ge", 0.5024, 0.2278, 0.0054], ["Ge", 0.5162, 0.7368, 0.0105], ["O", 0.8044, 0.0778, 0.7279], ["O", 0.0116, 0.2201, 0.8104], ["O", 0.6853, 0.9635, 0.6599], ["O", 0.2008, 0.8355, 0.6022], ["Si", 0.7844, 0.9617, 0.7592], ["Si", 0.0971, 0.6576, 0.4775], ["O", 0.857, 0.1471, 0.537], ["O", 0.9848, 0.2271, 0.7038], ["O", 0.8205, 0.325, 0.7476], ["O", 0.1454, 0.6531, 0.523], ["O", 0.562, 0.1676, 0.721], ["Ti", 0.8211, 0.484, 0.5389], ["O", 0.3289, 0.1183, 0.903], ["Si", 0.7032, 0.711, 0.5084], ["O", 0.8575, 0.7127, 0.8113], ["O", 0.2924, 0.2774, 0.4529], ["Si", 0.8546, 0.7667, 0.8558], ["O", 0.8806, 0.926, 0.5203], ["O", 0.4603, 0.7666, 0.9626], ["Si", 0.0538, 0.3575, 0.8193], ["O", 0.9259, 0.0739, 0.8818], ["O", 0.1794, 0.4077, 0.8011], ["O", 0.6133, 0.1269, 0.9875], ["O", 0.626, 0.0271, 0.8895], ["O", 0.3347, 0.4926, 0.9634], ["O", 0.1201, 0.1338, 0.4267], ["Si", 0.1147, 0.4023, 0.9082], ["O", 0.5801, 0.255, 0.8851], ["Si", 0.36, 0.5983, 0.6921], ["Si", 0.81, 0.3453, 0.6417], ["Si", 0.7836, 0.6969, 0.7705], ["Si", 0.281, 0.3634, 0.6531], ["O", 0.8606, 0.5719, 0.5836], ["O", 0.7711, 0.7568, 0.5484], ["O", 0.3329, 0.2277, 0.6593], ["Ti", 0.5135, 0.3619, 0.8535], ["O", 0.0612, 0.3608, 0.8667], ["O", 0.2615, 0.3852, 0.6068], ["Ti", 0.299, 0.4656, 0.7676], ["O", 0.4571, 0.8083, 0.7674], ["Si", 0.3949, 0.1337, 0.6277], ["Si", 0.6212, 0.8983, 0.8679], ["O", 0.206, 0.7078, 0.4513], ["O", 0.7661, 0.2359, 0.6762], ["O", 0.4007, 0.7408, 0.5825], ["O", 0.8016, 0.3897, 0.9791], ["O", 0.8121, 0.6616, 0.8848], ["O", 0.1431, 0.1219, 0.9929], ["O", 0.7551, 0.8715, 0.854], ["O", 0.3351, 0.3788, 0.5335], ["O", 0.1675, 0.934, 0.8965], ["O", 0.019, 0.442, 0.7325], ["O", 0.8716, 0.2786, 0.6071], ["Si", 0.3349, 0.251, 0.9233], ["Ti", 0.9625, 0.2513, 0.5602], ["O", 0.5675, 0.7167, 0.5271], ["Si", 0.9857, 0.8903, 0.4914], ["Ti", 0.6386, 0.1127, 0.6759], ["Si", 0.4557, 0.7634, 0.9161], ["O", 0.3854, 0.3804, 0.8956], ["O", 0.9883, 0.9705, 0.9406], ["O", 0.6024, 0.6337, 0.428], ["Si", 0.8905, 0.0759, 0.9311], ["Si", 0.0228, 0.3654, 0.692], ["Si", 0.8479, 0.2136, 0.7176], ["O", 0.3317, 0.7122, 0.6646], ["Si", 0.0454, 0.8704, 0.9125], ["O", 0.6869, 0.4101, 0.5568], ["O", 0.4635, 0.4615, 0.457], ["O", 0.6302, 0.6306, 0.0066], ["O", 0.4831, 0.6293, 0.7166], ["O", 0.8844, 0.3717, 0.4319], ["Si", 0.5115, 0.9322, 0.7852], ["Ti", 0.614, 0.125, 0.4831], ["O", 0.9694, 0.97, 0.4526], ["O", 0.4289, 0.0502, 0.7772], ["O", 0.9839, 0.7505, 0.4768], ["O", 0.6697, 0.5318, 0.9447], ["O", 0.2623, 0.5644, 0.7276], ["O", 0.0574, 0.7572, 0.9416], ["Ti", 0.9024, 0.1135, 0.8314], ["O", 0.3563, 0.324, 0.7486], ["Si", 0.5418, 0.721, 0.5745], ["Si", 0.6849, 0.1568, 0.8825], ["O", 0.956, 0.1955, 0.9537], ["O", 0.7602, 0.5808, 0.4998], ["Ti", 0.1304, 0.7849, 0.5549], ["O", 0.5842, 0.7839, 0.895], ["Si", 0.5005, 0.6684, 0.7625], ["O", 0.052, 0.5318, 0.4595], ["O", 0.5117, 0.2388, 0.4996], ["O", 0.4218, 0.5662, 0.7869], ["Ti", 0.3988, 0.3423, 0.4855], ["Ti", 0.7134, 0.5379, 0.8942], ["Si", 0.3338, 0.5145, 0.9164], ["O", 0.5123, 0.287, 0.8061], ["O", 0.6429, 0.966, 0.7678], ["O", 0.3699, 0.993, 0.6334], ["O", 0.2909, 0.9709, 0.9631], ["O", 0.5911, 0.8352, 0.6007], ["O", 0.6406, 0.6738, 0.7759], ["O", 0.3743, 0.189, 0.5842], ["O", 0.6655, 0.0239, 0.5214], ["O", 0.3673, 0.47, 0.6696], ["O", 0.1479, 0.6118, 0.9895], ["Si", 0.291, 0.9796, 0.9155], ["Ti", 0.4629, 0.205, 0.7615], ["O", 0.9764, 0.8251, 0.8725], ["O", 0.943, 0.4404, 0.8041], ["Ti", 0.8674, 0.3391, 0.9358], ["O", 0.1992, 0.2974, 0.9271], ["O", 0.5304, 0.0369, 0.4499], ["O", 0.8309, 0.573, 0.7507], ["O", 0.6889, 0.4182, 0.6341], ["Si", 0.857, 0.7151, 0.5843], ["O", 0.5944, 0.4942, 0.8574], ["O", 0.7738, 0.9875, 0.5886], ["O", 0.199, 0.5181, 0.9004], ["O", 0.4866, 0.3868, 0.5946], ["O", 0.5294, 0.9099, 0.8317], ["O", 0.0085, 0.4254, 0.9384], ["O", 0.1521, 0.3717, 0.6742], ["O", 0.7863, 0.003, 0.9576], ["O", 0.8048, 0.7799, 0.6238], ["O", 0.9423, 0.3919, 0.5292], ["O", 0.4199, 0.2541, 0.9602], ["Si", 0.7955, 0.0212, 0.5421], ["O", 0.8737, 0.9966, 0.7947], ["O", 0.4055, 0.631, 0.9023], ["O", 0.7522, 0.1705, 0.84], ["O", 0.54, 0.1495, 0.6386], ["O", 0.1085, 0.8984, 0.5179], ["O", 0.8048, 0.4096, 0.8916], ["Si", 0.6116, 0.4547, 0.5945], ["Si", 0.8985, 0.4482, 0.7589], ["Ti", 0.3395, 0.8269, 0.6237], ["O", 0.0978, 0.2012, 0.5681], ["O", 0.3742, 0.8673, 0.4276], ["O", 0.7217, 0.7913, 0.4687], ["O", 0.91, 0.4172, 0.6671], ["O", 0.7255, 0.2012, 0.4546], ["O", 0.5892, 0.5982, 0.5948], ["Si", 0.3624, 0.3336, 0.577], ["O", 0.3839, 0.8793, 0.9003], ["Si", 0.7138, 0.8923, 0.6182], ["O", 0.9895, 0.7649, 0.5768], ["O", 0.8075, 0.8226, 0.746], ["O", 0.7783, 0.1859, 0.9179]]}, "definitions": "The barrier for holes is the channel's valence edge less the insulator's, and that for electrons is the insulator's conduction edge less the channel's. By our own rule, the glass's valence edge passes over one filled level for every 20 anions, which in oxides usually puts it 0.2 to 0.7 eV under the highest, and with nitrogen can put it further. Its conduction edge passes over up to as many empty levels that are spread over fewer than ten atoms.", "run_times": ["r²SCAN and HSE06 on the channel's crystal in our DFT code (8 atoms): 227 s on 16 vCPUs (AMD EPYC).", "melt, quench and vibrations of the glass with PET-MAD, 6 runs (111 atoms): 951 to 2,157 s each on 4 vCPUs (AMD EPYC, Intel Xeon).", "r²SCAN relaxation of the glass in our DFT code, 6 runs (111 atoms): 108 to 285 s each on 16 vCPUs (AMD EPYC).", "levels of the glass in our DFT code, once with HSE06 and twice with dielectric-dependent PBE0, 6 runs (111 atoms): 272 to 908 s each on 16 vCPUs (AMD EPYC, Intel Xeon).", "melt and quench of the insulator on the channel with PET-MAD, 10 runs (236 atoms): 783 to 1,520 s each on 16 vCPUs (AMD EPYC, Intel Xeon).", "r²SCAN relaxation of the stack in our DFT code, 10 runs (236 atoms): 188 to 574 s each on 16 vCPUs (AMD EPYC, Intel Xeon)."]}